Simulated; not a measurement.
{"guest": "W", "face": "δ-Ni₂Si(100)", "about": "W in place of Si, from the face inwards. That bears on whether it gathers at the face of a growing film of Ni2Si, or is buried in it. The face was cut from the crystal with a = 5.02, b = 3.71, c = 7.04 Å, with Ni outermost.", "method": "Plane-wave PAW DFT in VASP 6.6.1, with its usual datasets at 450 eV. rev-vdW-DF2 made the structures, from the proposals of the learned potential PET-MAD. RPBE, BEEF-vdW and r²SCAN+rVV10 are single points on those, with all lengths scaled to each one's own lattice. The face is an ideal one, in a small cell with no other defect, and energies are electronic unless they say otherwise. The slab is Ni40Si20, 11.9 Å thick with its lowest 24 atoms held, in a cell of 0.52 nm² by 25.6 Å. Its k-mesh is 3×3 for structures and 4×5 shifted for energies, which are extrapolated from a Gaussian smearing of 0.2 eV, and have a dipole correction. The slab's runs have no spin, and each state was tested for a magnet from one start in rev-vdW-DF2. As the clean slab relaxed, an atom moved by 0.44 Å from the ideal cut. Against rev-vdW-DF2's, lengths are +1.2% in RPBE, +0.7% in BEEF-vdW, -0.9% in r²SCAN+rVV10. The guest is counted from solid W, and the atom that it replaces from solid Si, which needn't be in equilibrium with this compound.", "search": "One Si atom was replaced in each of 3 of its planes. At each site, PET-MAD relaxed 32 starts up to 1.5 Å off the site, and DFT the lowest one or two that stayed within 2.4 Å of it and left the other atoms on theirs. Any structure in which whole planes of the film had slid was set aside, even if lower, since these values are for the unfaulted film. The guest may be lower between the atoms, on top of the face, or where a neighbour has filled the site, none of which is sought here, and nor is any barrier.", "known_errors": ["Our check against measurements, mostly quoted ones, had only lone atoms in pure metals, with no halogen and only two on a lattice site. It added the interstitials' zero-point energies. For the deepest H's energy against the enthalpy of solution in the bulk, in 14 cases (H), rev-vdW-DF2 was off by a mean 0.11 eV (24% of their mean size), and by 21% in the changes between them, which met our mark. The first figure is 42% in RPBE, 52% in BEEF-vdW and 23% in r²SCAN+rVV10. For the face's state against the deepest, beside the enthalpy of segregation, in 15 cases (C, S, Si and H), rev-vdW-DF2 was off by a mean 0.29 eV (23% of their mean size), and by 56% in the changes between them, which missed our mark. The first figure is 25% in RPBE, 25% in BEEF-vdW and 30% in r²SCAN+rVV10. Those on a lattice site were off by 0.70 eV (50%) and 0.75 eV (79%), against measurements that we had marked beforehand as weak.", "In random samples, the differences between a case's states and tops moved by a mean 0.01 eV (1% of their mean size) and at most 0.10 eV, in 174 cases, with two more k-points each way in rev-vdW-DF2. Lone atoms' formation energies then moved by a mean 0.01 eV (1% of their mean size) and at most 0.14 eV, in 171 cases. The Bader charges' grid wasn't tested.", "Our DFT code, a second code with its own datasets, differed on the energies between states and tops by a mean 0.02 eV (1% of their mean size) and at most 0.14 eV, in 122 cases, and in r²SCAN+rVV10 by a mean 0.02 eV (1% of their mean size) and at most 0.15 eV, in 122 cases. It didn't repeat the formation energies.", "On lattice sites, a larger slab moved those differences in rev-vdW-DF2 by a mean 0.11 eV (13% of their mean size) and at most 0.53 eV, in 18 cases, and the formation energies by a mean 0.09 eV (5% of their mean size) and at most 0.59 eV, in 20 cases.", "Between the atoms, a larger slab moved those differences in rev-vdW-DF2 by a mean 0.08 eV (4% of their mean size) and at most 0.37 eV, in 9 cases, and the formation energies by a mean 0.05 eV (4% of their mean size) and at most 0.20 eV, in 9 cases.", "With three times the starts, on the same potential, 1 of 119 states and 1 of 15 tops were new or over 0.05 eV lower."], "sites": [{"site_under_the_outermost_atoms_Å": 0.6, "the_guest_lies": "in the site", "formation_energy_eV": {"rev-vdW-DF2": 2.58, "RPBE": 2.58, "BEEF-vdW": 2.66, "r²SCAN+rVV10": 2.87, "range": "0.29 eV, 11% of their mean size", "signs": "agree"}, "energy_over_that_at_3.5_Å_eV": {"rev-vdW-DF2": -0.07, "RPBE": -0.09, "BEEF-vdW": -0.14, "r²SCAN+rVV10": -0.09, "range": "0.07 eV, of values near zero", "signs": "agree"}, "in_rev-vdW-DF2": {"move_off_the_site_Å": 0.53, "height_over_the_clean_face's_outermost_atoms_Å": -1.14, "nearest_neighbours_Å": {"Ni": [2.39, 2.39, 2.43, 2.43, 2.46, 2.48, 2.48, 2.51, 2.64], "Si": [2.9]}, "bader_charge_e": 0.7, "largest_move_of_a_film_atom_Å": 0.2, "it_and_its_neighbours_Å": "W 0.00 0.00 -1.14; Ni 0.23 2.32 -0.60; Ni 2.05 -1.12 -0.60; Ni -0.25 -2.14 0.00; Ni -1.90 1.00 0.00; Ni -2.17 -1.15 -1.18; Ni -1.49 1.54 -2.39; Ni 0.43 -2.10 -2.39; Ni 2.14 1.13 -1.80; Ni 0.37 0.19 -3.75; Si -1.62 -0.86 -3.38"}}, {"site_under_the_outermost_atoms_Å": 3.1, "the_guest_lies": "in the site", "formation_energy_eV": {"rev-vdW-DF2": 2.73, "RPBE": 2.71, "BEEF-vdW": 2.82, "r²SCAN+rVV10": 3.01, "range": "0.30 eV, 11% of their mean size", "signs": "agree"}, "energy_over_that_at_3.5_Å_eV": {"rev-vdW-DF2": 0.07, "RPBE": 0.04, "BEEF-vdW": 0.03, "r²SCAN+rVV10": 0.05, "range": "0.04 eV, of values near zero", "signs": "too near zero to tell"}, "in_rev-vdW-DF2": {"move_off_the_site_Å": 0.12, "height_over_the_clean_face's_outermost_atoms_Å": -2.96, "nearest_neighbours_Å": {"Ni": [2.39, 2.4, 2.4, 2.41, 2.42, 2.42, 2.43, 2.51, 2.65, 2.65]}, "bader_charge_e": 0.74, "largest_move_of_a_film_atom_Å": 0.13, "it_and_its_neighbours_Å": "W 0.00 0.00 -2.96; Ni -2.05 -1.08 -2.37; Ni -0.23 2.08 -1.78; Ni 1.58 -1.37 -1.78; Ni 2.13 1.13 -2.99; Ni -0.18 -2.24 -3.83; Ni -1.95 1.12 -3.83; Ni -0.31 -0.16 -0.55; Ni -0.28 -0.15 -5.44; Ni 2.01 -1.03 -4.35; Ni 0.29 2.24 -4.35"}}, {"site_under_the_outermost_atoms_Å": 3.5, "the_guest_lies": "in the site", "formation_energy_eV": {"rev-vdW-DF2": 2.66, "RPBE": 2.67, "BEEF-vdW": 2.79, "r²SCAN+rVV10": 2.96, "range": "0.30 eV, 11% of their mean size", "signs": "agree"}, "in_rev-vdW-DF2": {"move_off_the_site_Å": 0.2, "height_over_the_clean_face's_outermost_atoms_Å": -3.71, "nearest_neighbours_Å": {"Ni": [2.42, 2.43, 2.43, 2.43, 2.44, 2.44, 2.45, 2.55, 2.55, 2.58]}, "bader_charge_e": 0.75, "largest_move_of_a_film_atom_Å": 0.33, "it_and_its_neighbours_Å": "W 0.00 0.00 -3.71; Ni 2.14 1.13 -3.74; Ni -0.34 -0.18 -1.31; Ni 1.57 -1.45 -4.86; Ni -0.31 2.12 -4.86; Ni -2.02 1.09 -2.87; Ni -0.24 -2.28 -2.88; Ni -2.08 -1.10 -4.39; Ni 0.23 2.17 -2.40; Ni 1.92 -1.04 -2.40; Ni -0.29 -0.15 -6.27"}}], "doubts": ["Some of these results are doubtful; see the notes after them."], "notes_on_the_results": {"doubts": ["The clean slab may be a magnet, as its test with spin gave no usable energy.", "The state at 3.5 Å isn't the lowest that was found. A structure with one of the film's atoms moved by over 1.5 Å lies 0.20 eV lower, in rev-vdW-DF2 on the structures' mesh, and such structures weren't sought for themselves."]}, "run_times": ["rev-vdW-DF2 single points on a crystal at several volumes in VASP, 3 runs (1 to 12 atoms): 395 to 1,033 s each on 16 vCPUs (AMD EPYC).", "RPBE single points on a crystal at several volumes in VASP, 3 runs (1 to 12 atoms): 21 to 621 s each on 16 vCPUs (AMD EPYC).", "BEEF-vdW single points on a crystal at several volumes in VASP, 3 runs (1 to 12 atoms): 228 to 1,097 s each on 16 vCPUs (AMD EPYC, Intel Xeon).", "r²SCAN+rVV10 single points on a crystal at several volumes in VASP, 3 runs (1 to 12 atoms): 94 to 1,146 s each on 16 vCPUs (AMD EPYC).", "a search with the learned potential PET-MAD, 4 runs (60 atoms): 59 to 80 s each on 16 vCPUs (AMD EPYC).", "rev-vdW-DF2 relaxation of a slab in VASP, with the learned potential PET-MAD choosing the steps, 6 runs (60 atoms): 646 to 1,276 s each on 16 vCPUs (AMD EPYC, Intel Xeon).", "rev-vdW-DF2 single point on a slab in VASP, with Bader's charges by critic2, 4 runs (60 atoms): 319 to 613 s each on 16 vCPUs (AMD EPYC).", "RPBE, BEEF-vdW and r²SCAN+rVV10 single points on a slab in VASP, 4 runs (60 atoms): 1,911 to 4,322 s each on 16 vCPUs (AMD EPYC).", "rev-vdW-DF2 test for spin in VASP, 4 runs (60 atoms): 5,142 to 9,439 s each on 16 vCPUs (AMD EPYC)."]}